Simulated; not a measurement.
{"formula": "CaCu2P2", "space_group": "I4/mmm", "property": "relaxed structure and formation energy", "method": {"name": "r²SCAN", "program": "dft", "known_error": "On compounds other than oxides and halides in our tests, it missed measured formation enthalpies by 0.06 eV per atom and volumes by 1.6% on average. Its competing phases and elements may have used any of our builds. Put on one zero, their energies agreed within 0.13 meV per atom in nine of ten, but about one magnetic run in fifty ended in another state."}, "notes": ["A learned potential took the relaxation's first steps, and DFT finished it. No distortion of lower symmetry was looked for, except any that an order of spins or orbitals brings, so the crystal may be unstable against one.", "The hull is built from a list of measured and predicted phases of these elements, in the same method. Most of those were relaxed by a learned potential and then loosely by DFT, which in a few left the potential's cell as it was.", "In our tests the cohesive energies of 22 transition metals missed by 0.4 eV per atom on average, and a compound carries its elements' errors in proportion.", "The states at the Fermi level are averaged over about 0.1 eV.", "The formation energy is relative to fcc Ca, fcc Cu and black P (measured enthalpies usually start from red P or else from white P, which lies higher).", "Our list of phases has no other structure of this formula, so none was compared."], "values": {"formation_energy_eV_per_atom": -0.651, "energy_above_hull_meV_per_atom": 20, "cohesive_energy_eV_per_atom": 3.98, "band_gap_eV": 0.0, "states_at_fermi_level_per_eV_per_atom": 0.24, "unenhanced_sommerfeld_coefficient_mJ_per_K2_per_mol_of_atoms": 0.57, "density_g_per_cm3": 4.9, "volume_Å3_per_atom": 15.52, "magnetic_order": "none", "dimensions_of_bonding": 3, "is_polar": false, "nearest_neighbours_Å": {"P–P": 2.3, "Cu–P": 2.37, "Ca–P": 3.05}, "neighbours": {"Ca": "8 P at 3.05 Å [2 more P at 3.69 Å]", "Cu": "4 P at 2.37 Å and 4 Cu at 2.83 Å [CuP₄ tetrahedron, angles 107 to 115°]", "P": "1 P at 2.30 Å, 4 Cu at 2.37 Å and 4 Ca at 3.05 Å"}, "shortest_distances_of_other_pairs_Å": {"Ca–Cu": 3.14}, "lowest_mixture_of_other_formulas": [{"formula": "Ca2Cu3P4", "space_group": "Ibam", "share_of_atoms": 0.72, "formation_energy_eV_per_atom": -0.733, "structure_is_from": "OQMD"}, {"formula": "CaCu4P2", "space_group": "P4_2/mnm", "share_of_atoms": 0.28, "formation_energy_eV_per_atom": -0.514, "structure_is_from": "the Materials Project"}], "energy_above_that_mixture_meV_per_atom": 20}, "structure": {"cell": {"a": 4.002, "c": 9.691}, "sites": [["Ca", "2a", 0, 0, 0], ["Cu", "4d", 0, 0.5, 0.25], ["P", "4e", 0, 0, 0.3812]], "relaxed_in": "r²SCAN", "before_relaxation": {"source": "a calculated one from the Materials Project", "space_group": "I4/mmm", "cell": {"a": 4.006, "c": 9.673}, "sites": [["Ca", "2a", 0, 0, 0], ["Cu", "4d", 0, 0.5, 0.25], ["P", "4e", 0, 0, 0.3812]]}}, "notes_on_the_results": {"notes": ["Through its 8 P, Ca shares faces with 4 Ca, edges with 4 Ca and 8 Cu, and corners with 16 Cu. Through its 4 P, Cu shares edges with 4 Ca and 4 Cu, and corners with 8 Ca and 4 Cu (Cu–P–Cu 115°).", "The relaxed crystal is itself among the listed phases, one from the Materials Project, and the Materials Project or the COD lists a sample in its space group.", "No lower state came from starting with parallel spins.", "Its electrons could fill whole bands, but these overlap the next by at least 0.80 eV."]}, "run_times": {"relaxation_and_ground_state": ["r²SCAN single point, 5 runs (5 atoms): from 5 s (400 k-points, light settings) to 10 s (400 k-points, spin-polarised, light settings) on 4 vCPUs (AMD EPYC), summing to 38 s.", "r²SCAN relaxation, 2 runs (5 atoms, 5 steps): 9 s (512 k-points) and 17 s (1,125 k-points) on 4 vCPUs (AMD EPYC).", "r²SCAN single point with band energies (5 atoms, 576 k-points, bands at 284 k-points): 13 s on 4 vCPUs (AMD EPYC).", "Together these used 5.1 vCPU-minutes."]}}